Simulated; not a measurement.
{"fragment": "Rh(EtCp)(chd)", "formula": "RhC13H17", "covered_by": "H*, 16 in the cell, or 10.2 a nm²", "abbreviations": {"EtCp": "ethylcyclopentadienyl, C7H9", "chd": "1,3-cyclohexadiene, C6H8"}, "face": "Rh(111)", "about": "Part of a network of reactions for the thermal atomic layer deposition of Rh on itself. The slab was cut from the crystal at rev-vdW-DF2's lattice (a = 3.811 Å), and is 6.6 Å thick, with its lowest 50% of atoms held. In rev-vdW-DF2's tests of this slab with Cl, CO and an adatom, a finer k-mesh than the energies' moved an energy of adsorption by up to 0.01 eV (0.6%), a wider cell (where the site was the same) by 0.04 eV (2.1%), and more held layers by 0.06 eV (3.0%), where the percentages are of those energies' mean size. The clean slab has no moment in rev-vdW-DF2, but r²SCAN+rVV10 has a magnetic state that is 3 meV an atom lower, which isn't used.", "method": "Plane-wave PAW DFT in our DFT code. rev-vdW-DF2 made the structures and vibrations, from starts that learned potentials proposed, and r²SCAN+rVV10, optB88-vdW and RPBE are single points on those structures. optB88-vdW is close kin to rev-vdW-DF2, so their agreement shows little. RPBE has no dispersion, so it binds large fragments too weakly, to the slab and to each other. A star marks what is adsorbed. Energies are electronic, with no zero-point energy unless they say so. PET-MAD ran with D3 dispersion. The slab is Rh100, with its lowest 50 atoms held, in a cell of 1.57 nm² by 27.5 Å, with a dipole correction. Its k-mesh is 2×2 shifted for structures and 3×3 for energies, which are extrapolated from a Gaussian smearing of 0.2 eV. Each energy had a search for lower electronic states. rev-vdW-DF2's also tested for a magnet, and the other methods have spin only where it found one. In a bond or a structure the slab's atoms are marked (s) and the layer's (l), and z is from the slab's highest atom under the layer alone. Atoms count as bonded within 1.22 times the sum of their covalent radii plus 0.1 Å, and hollows of different stacking aren't told apart. Wavenumbers are with the slab held still, so by the reduced mass the stretch of a bond to one of its atoms is too low, by up to about half where that atom is much the lighter. The layer is held still too, so the stretch of a heavy atom's bond to one of its light atoms can be several times too low. The layer's copies are spectators, and whatever the equation names is added to them. Every structure has that same count, which stay whole on the slab but are arranged anew, and its energy is taken against the layer alone, as its own search arranged it, which needn't be the lowest way. What is added can squeeze the spectators into the rest of a small cell, which can cost more than on a wide face at this coverage. Only a metal atom that is added, bare or in a complex, may bond to spectators, and not if one of its ligands is their like. Any other bond to one counts as another species, and so as another step. Whether such a layer would form, or last at a process's temperature, isn't tested here.", "the_layer_alone_in_rev-vdW-DF2": {"copies_by_their_bonds": {"H to 3 Rh": 16}}, "known_errors": ["Against 9 binding energies of H, O and small molecules on Ru, Rh and Ir, derived from measurements, the mean absolute error was 0.33 eV (29% of the mean size) in rev-vdW-DF2, 0.49 (43%) in r²SCAN+rVV10, 0.33 (29%) in optB88-vdW and 0.29 (25%) in RPBE. In rev-vdW-DF2, all of them were too strong. RPBE's error is mostly that of NH₃ and two alkanes, which it binds too weakly or not at all. In rev-vdW-DF2, 7 differences between them of over 0.2 eV (0.61 on average) were 25% off, and 100% had the right sign. So rev-vdW-DF2 missed our pass mark (0.2 eV and 25%, with differences under 50% off and 85% right in sign). Trends between faces are barely tested. No measured case had a halogen, a precursor or a large ligand, or was on Mo or a compound.", "In all 26 whole reactions that were checked against tabulated enthalpies (of metal halides, carbonyls and RuO₄), all four methods put the way from the gaseous precursor to the film too far uphill, by a mean 1.6 to 1.9 eV a molecule (47% to 57% of the mean size). Their spread doesn't show this error, and how it's shared among the steps is unknown.", "That check is of clean faces. Among spectators only two values were checked, water's binding among O on Ru and CO's barrier to burning among O on Rh (with 0.44 of a layer, against the measured 0.5), and the mean absolute error was 0.18 eV (20% of the mean size) in rev-vdW-DF2, 0.33 (37%) in r²SCAN+rVV10, 0.18 (21%) in optB88-vdW and 0.27 (30%) in RPBE. These are too few for a pass.", "A lower arrangement may exist. A fragment that is no step's reactant has seldom had such a start.", "Of 161 random states and tops on covered faces, a search twice as long from another seed found one lower by over 0.1 eV for 29 (18%), by 1.12 eV at most, and only a higher one for 25. It found one for 1 of the 2 that had none.", "In 14 random cases with no spin in the narrower cells, VASP's r²SCAN+rVV10 gave the saddles' heights over their two ends within 0.008 eV of this program's on average (1.0% of their mean size), and 0.04 eV at worst."], "search": "The learned potential PET-MAD relaxed 56 starts, and then 48 changes to the lowest. The starts brought the free molecule down onto the layer or into a hole in it, or took its poses from the clean face, so a lower form may lie behind a barrier. Another learned potential relaxed the lowest again. DFT relaxed 5 of the proposed structures.", "reaction": "Rh(EtCp)(chd)(g) → Rh(EtCp)(chd)*", "its_energy_eV": {"covered": {"rev-vdW-DF2": -1.28, "r²SCAN+rVV10": -1.64, "optB88-vdW": -1.38, "signs": "differ, but only by RPBE's"}, "clean": {"rev-vdW-DF2": -1.5, "r²SCAN+rVV10": -1.91, "optB88-vdW": -1.52, "RPBE": 0.54}}, "rise_from_the_clean_face_eV": {"rev-vdW-DF2": 0.22, "optB88-vdW": 0.14, "signs": "differ, but only by RPBE's"}, "in_rev-vdW-DF2": {"bonded": "C to 1 Rh (×2)", "bonded_on_the_clean_face": "C to 1 Rh (×4)", "bonds_to_the_slab_Å": {"C12–Rh(s)": [2.32], "C14–Rh(s)": [2.31]}, "own_bonds_Å": {"C2–C6": 1.52, "Rh1–C9": 2.23, "C6–C9": 1.5, "Rh1–C10": 2.21, "C9–C10": 1.44, "Rh1–C12": 2.37, "C10–C12": 1.45, "Rh1–C14": 2.38, "C12–C14": 1.47, "Rh1–C16": 2.22, "C9–C16": 1.44, "C14–C16": 1.46, "Rh1–C18": 2.12, "Rh1–C20": 2.12, "C18–C20": 1.43, "Rh1–C22": 2.16, "C20–C22": 1.43, "C22–C24": 1.51, "C24–C27": 1.54, "Rh1–C30": 2.15, "C18–C30": 1.43, "C27–C30": 1.51}, "bader_charge_e": 0.22, "bader_charges_e": {"Rh1": 0.45, "C2": 0.03, "C6": 0.06, "C9": -0.08, "C10": -0.12, "C12": -0.14, "C14": -0.14, "C16": -0.12, "C18": -0.09, "C20": -0.09, "C22": -0.07, "C24": 0.06, "C27": 0.06, "C30": -0.07}, "work_function_eV": {"the_layer_alone": 5.46, "with_it": 4.07}, "wavenumbers_cm-1": "19 30 31 46 56 64 71 97 112 137 146 163 224 235 253 272 314 354 362 372 416 440 499 515 526 563 595 604 669 733 751 775 806 814 821 838 840 842 872 882 891 918 950 976 978 982 995 1004 1018 1043 1051 1052 1105 1129 1161 1165 1191 1220 1232 1250 1274 1289 1296 1302 1322 1342 1360 1391 1392 1405 1415 1430 1442 1445 1446 1453 2744 2898 2911 2940 2944 2955 2982 3003 3011 3018 3044 3048 3053 3080 3092 3112 3134", "to_the_nearest_spectators_Å": ["H3–H(l) 2.50", "H13–H(l) 3.02", "H11–H(l) 3.06"], "structure_Å": "Rh1 0.00 0.00 4.41; C2 1.88 3.37 3.85; H3 1.24 3.94 3.16; H4 1.32 3.20 4.78; H5 2.75 4.00 4.08; C6 2.33 2.05 3.23; H7 3.06 1.54 3.87; H8 2.87 2.27 2.28; C9 1.21 1.10 2.90; C10 1.34 -0.31 2.68; H11 2.27 -0.88 2.78; C12 0.08 -0.86 2.20; H13 -0.21 -1.91 2.31; C14 -0.88 0.25 2.21; H15 -1.96 0.10 2.31; C16 -0.18 1.42 2.71; H17 -0.62 2.40 2.84; C18 -0.27 -1.31 6.05; H19 -0.50 -2.36 5.88; C20 -1.29 -0.30 6.06; H21 -2.33 -0.56 5.89; C22 -0.80 1.04 6.13; H23 -1.52 1.84 5.93; C24 0.34 1.39 7.06; H25 0.72 2.39 6.82; H26 -0.05 1.44 8.09; C27 1.47 0.35 6.96; H28 2.38 0.81 6.54; H29 1.76 -0.03 7.96; C30 1.07 -0.81 6.08; H31 1.87 -1.53 5.85; Rh(s) 0.31 -1.49 -0.02; Rh(s) -1.04 0.81 -0.02; H(l) 0.32 4.65 0.94; H(l) 0.28 -4.58 0.96; H(l) 4.29 -2.27 0.96"}, "run_times": ["a search for a fragment's layers with the learned potential PET-MAD (137 atoms): 1,607 s on 16 vCPUs (AMD EPYC).", "anneals by molecular dynamics, and relaxations with a learned potential, and not DFT (116 atoms): 69 s on one shared H100.", "relaxations with a learned potential, and not DFT, 2 runs (116 to 147 atoms): 1 to 2 s each on one shared H100.", "rev-vdW-DF2 relaxation of a slab in our DFT code, 9 runs (116 to 147 atoms): 57 to 2,106 s each on 16 vCPUs (AMD EPYC).", "rev-vdW-DF2 single point on a slab in our DFT code, with a search for lower electronic states, 3 runs (116 atoms): 74 to 1,194 s each on 16 vCPUs (AMD EPYC).", "a search for a fragment's poses with the learned potential PET-MAD (131 atoms): 1,600 s on 16 vCPUs (AMD EPYC).", "a search for a fragment's poses among spectators with the learned potential PET-MAD, 2 runs (147 atoms): 482 to 494 s each on 16 vCPUs (AMD EPYC).", "r²SCAN+rVV10 single point on a slab in our DFT code, with a search for lower electronic states, 2 runs (116 to 147 atoms): 512 to 533 s each on 16 vCPUs (AMD EPYC).", "optB88-vdW single point on a slab in our DFT code, with a search for lower electronic states, 2 runs (116 to 147 atoms): 119 to 221 s each on 16 vCPUs (AMD EPYC).", "RPBE single point on a slab in our DFT code, with a search for lower electronic states, 2 runs (116 to 147 atoms): 121 to 210 s each on 16 vCPUs (AMD EPYC).", "a run of our DFT code that needed more memory (147 atoms): 1,406 s on 16 vCPUs (AMD EPYC).", "rev-vdW-DF2 single point on a slab in our DFT code, with a search for lower electronic states (147 atoms): 460 s on 32 vCPUs (AMD EPYC).", "rev-vdW-DF2 force constants of an adsorbate by finite differences in our DFT code, 6 runs (147 atoms): 1,237 to 2,194 s each on 16 vCPUs (AMD EPYC)."]}